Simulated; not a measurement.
{"formula": "LiAgSnCl4", "space_group": "Imma", "property": "effective masses", "method": {"name": "r²SCAN+rVV10 without spin–orbit coupling or phonons, as the bare bands' conductivity masses, averaged over each edge's carriers at 300 K", "program": "The DFT code and BoltzTraP2 26.3.1", "known_error": "In our tests against HSE06 with spin–orbit coupling, r²SCAN's mean masses were 8% off for the electrons of 12 semiconductors and 13% off for the holes of nine, which were mostly too light."}, "notes": ["A carrier's mass is the harmonic mean over directions.", "The distance to the next band is the least at one k-point, among the states within 0.1 eV of the edge.", "Spin–orbit coupling on its heavy atoms can change the masses markedly.", "Coordinates of k are in the reciprocal axes of the conventional cell.", "The remaining notes are on the crystal's structure and ground state.", "r²SCAN+rVV10 puts Cu's and Ag's filled d levels too high, so such a compound's gap is typically 1 to 2 eV too narrow, and can close."], "structure": {"cell": {"a": 7.73, "b": 8.05, "c": 11.094}, "sites": [["Li", "4e", 0, 0.25, 0.6401], ["Ag", "4c", 0.25, 0.25, 0.25], ["Sn", "4a", 0, 0, 0], ["Cl", "8h", 0, 0.0076, 0.254], ["Cl", "8i", 0.2404, 0.25, 0.5034]], "relaxed_in": "r²SCAN+rVV10", "starting_structure": "a calculated one from the Alexandria database"}, "values": {"electron_mass_mₑ": 0.93, "electron_masses_by_direction_mₑ": {"along a": 0.6, "along b": 0.98, "along c": 1.8}, "electron_density_of_states_mass_mₑ": 1.4, "effective_density_of_conduction_states_at_300_K_per_cm3": 4.1e+19, "conduction_bottom_at": "Γ", "distance_to_the_next_conduction_band_eV": 0.04, "hole_mass_mₑ": 2.4, "hole_masses_by_direction_mₑ": {"along c": 1.4, "along a": 3.6, "along b": 4.0}, "hole_density_of_states_mass_mₑ": 3.5, "effective_density_of_valence_states_at_300_K_per_cm3": 1.7e+20, "valence_top_at": "zone-boundary point k = (0, 0, 1)", "distance_to_the_next_valence_band_eV": 0.0}, "ground_state": {"method": "r²SCAN+rVV10", "program": "dft", "energy_above_hull_meV_per_atom": 63, "magnetic_order": "none"}, "run_times": {"this_property": ["r²SCAN+rVV10 single point with band energies, 6 runs (14 atoms, 3×3×3 k-mesh): from 7 s (bands at 33 k-points) to 25 s (bands at 320 k-points) on 16 vCPUs (Intel Xeon), summing to 98 s.", "BoltzTraP2, band interpolation and Boltzmann transport (14 atoms, 8 bands, 535 irreducible k-points): 12 s on 4 vCPUs (Intel Xeon).", "Together these used 27 vCPU-minutes."]}}